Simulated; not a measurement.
{"formula": "Ho6Ni2Sn", "space_group": "Immm", "property": "surface energy and work function", "of": {"face": "(1 0 0)", "termination": "Ho, with Ho at 0.13 Å and Ho2Ni2Sn at 1.89 Å beneath it as cut"}, "method": {"name": "r²SCAN on a slab", "program": "our DFT code", "known_error": "In our r²SCAN tests, work functions were 0.2 eV too low on average and up to 0.7 (37 faces of 16 crystals), and five elements' mean surface energies within 21% of measurement; compounds' are untested."}, "notes": ["The slab has no spin, so any moment that Ni would take up at the face is left out.", "The surface stress is rough: in our test on one face of a metal, it went from 0.8 to 1.9 N/m with the mesh and the thickness.", "The cut breaks 24.8 Ho–Ho (3.57 to 3.66 Å), 8.3 Ho–Sn (3.23 to 3.34 Å) and 4.1 Ho–Ni (3.19 Å) bonds per nm², for the two new faces together.", "The slab is bare and stoichiometric. A learned potential (PET-OMat) chose its cut and starting positions, from which r²SCAN relaxed it. A reconstruction may have been missed, and no other thickness was tried.", "The values leave out spin–orbit coupling.", "The remaining notes are on the crystal's structure and ground state.", "Ho is calculated as trivalent, with its 4f electrons held in the core, so their moment and levels are left out. Its PAW file is pslibrary's, regenerated with an added f projector that was set by agreement with VASP.", "The ground state's values with spin–orbit coupling are our DFT code's without it, plus the changes that VASP finds in r²SCAN, since our DFT code can't add it with our PAW files that hold 4f electrons in the core."], "structure": {"cell": {"a": 9.222, "b": 9.633, "c": 10.031}, "sites": [["Ho", "8l", 0, 0.2939, 0.2296], ["Ho", "8m", 0.191, 0, 0.1737], ["Ho", "8n", 0.2949, 0.3189, 0], ["Ni", "4g", 0, 0.1464, 0], ["Ni", "4i", 0, 0, 0.3748], ["Sn", "2b", 0, 0.5, 0.5], ["Sn", "2d", 0.5, 0, 0.5]], "relaxed_in": "r²SCAN", "starting_structure": "a calculated one from the Materials Project", "slab": {"atoms": 54, "thickness_A": 13.8, "surface_cell": {"a": 9.63, "b": 10.03, "gamma": 90.0}}}, "values": {"surface_energy_J_per_m2": 1.15, "work_function_eV": 2.91, "tensile_surface_stress_averaged_over_directions_N_per_m": 0.1, "outer_atoms_move_out_from_slab_middle_A": {"Ho": -0.34}}, "ground_state": {"method": "r²SCAN", "program": "our DFT code", "energy_above_hull_meV_per_atom": 35, "magnetic_order_without_4f_moments": "none"}, "notes_on_the_results": {"notes": ["The remaining notes are on the crystal's structure and ground state.", "Its lanthanide's own metal may have a lower magnetic order or stacking than we have counted, which could raise the energy above the hull slightly.", "In r²SCAN the crystal came out without moments, but a metal with much Ho can have a lower state with weak 5d moments, as the element has. The crystal's height above the hull, if any, would then be slightly too high."]}, "run_times": {"this_property": ["The learned potential PET-OMat, first guess at the structure, which DFT may not use (18 atoms): 8 s on 4 vCPUs (Intel Xeon).", "The learned potential PET-OMat, screening and relaxations of candidate slabs, 4 runs (at most 112 atoms): from 1.7 min (1 face) to 7.6 min (13 faces) on 16 vCPUs (AMD EPYC), summing to 13 min.", "Our DFT code, r²SCAN relaxation in a fixed cell, 5 runs (cell with vacuum): from 1.9 min (36 atoms, 25 k-points, 5 steps) to 5.3 min (72 atoms, 15 k-points, 7 steps) on 16 vCPUs (AMD EPYC), summing to 16 min.", "Our DFT code, r²SCAN single point, 10 runs: from 49 s (18 atoms, 490 k-points) to 6.4 min (72 atoms, 28 k-points, cell with vacuum) on 16 vCPUs, summing to 24 min.", "Together these used 14 vCPU-hours.", "These runs were for 5 cuts of its faces together."]}}